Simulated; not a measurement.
{"formula": "CsCaBiCl6", "space_group": "P312", "property": "Bader charges", "method": {"name": "r²SCAN+rVV10, with Bader's analysis of the density", "program": "our DFT code", "known_error": "In our tests on over 100 crystals, our DFT code's and VASP's mean charges of an element differed by 0.01 e in the median, and by about 0.3 e at most, in perchlorates, where our DFT code's match a calculation with all the electrons."}, "notes": ["A Bader charge is not an oxidation state: in a salt it's usually smaller, and in an alloy it also counts how the atoms share the space.", "Our own script averages the atoms' charges, and gives any maximum of the density on a bond between two like atoms of a non-metal or metalloid to those atoms.", "The values leave out spin–orbit coupling.", "The remaining notes are on the crystal's structure and ground state.", "Without spin–orbit coupling, the gap in r²SCAN+rVV10 of a compound of Pb, Bi or Po can be far wider than the real one, as it is in PbTe and Bi₂Te₃.", "With spin–orbit coupling a gap in r²SCAN+rVV10 is usually too narrow, so it needn't be nearer the real one than the gap without."], "structure": {"cell": {"a": 7.129, "c": 7.372}, "sites": [["Cs", "1a", 0, 0, 0], ["Ca", "1d", "1/3", "2/3", 0.5], ["Bi", "1f", "2/3", "1/3", 0.5], ["Cl", "6l", 0.3794, 0.0011, 0.7122]], "relaxed_in": "r²SCAN+rVV10", "starting_structure": "a calculated one from the Alexandria database"}, "values": {"mean_charges_e": {"Cs": 0.9, "Ca": 1.6, "Bi": 1.77, "Cl": -0.71}, "mean_basin_volumes_Å3": {"Cs": 39.8, "Ca": 13.1, "Bi": 20.4, "Cl": 36.3}}, "ground_state": {"method": "r²SCAN+rVV10", "program": "our DFT code", "energy_above_hull_meV_per_atom": 38, "magnetic_order": "none"}, "notes_on_the_results": {"notes": ["The basins leave out 10% of the cell, where the density is under 0.001 electrons per bohr³."]}, "run_times": {"this_property": ["Our DFT code, r²SCAN+rVV10 single point with Bader charges (9 atoms, 150 k-points): 37 s on 4 vCPUs (Intel Xeon)."]}}